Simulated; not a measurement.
{"formula": "NaSbS2", "space_group": "C2/c", "property": "relaxed structure and ground state", "method": {"name": "r²SCANh", "program": "dft", "in_general": "The crystal is relaxed with density functional theory in a plane-wave PAW code, using r²SCANh, a hybrid of r²SCAN with a tenth of exact exchange, with spin. DFT starts from a learned potential's guess (PET-MAD or PET-OMat) where that lies near the starting structure, and from the starting structure too where the guess goes far. A few collinear magnetic orders are tried wherever a moment survives, and the relaxation keeps the starting symmetry unless such an order lowers it. All this is at 0 K, for perfectly ordered crystals, without zero-point energy, spin–orbit coupling, a Hubbard U or long-range dispersion forces. Here r²SCAN relaxes each crystal first and searches its magnetic orders. r²SCANh then relaxes it again on a coarser k-mesh, and its energy is corrected to the usual mesh by the change that r²SCAN shows between the two. That leaves an error of about 2 meV per atom in an insulator, and up to 20 in a metal. Where both functionals give a crystal no moments and a gap of over 0.15 eV, and r²SCAN shows that the coarser mesh displaces its structure, that is corrected in the same way.", "caveats": ["It was published in P-1, but has C2/c within 0.1 Å."]}, "values": {"volume_Å3_per_atom": 24.36, "density_g_per_cm3": 3.56, "formation_energy_eV_per_atom": -0.812, "band_gap_eV": 1.72, "least_direct_gap_eV": 1.72, "magnetic_order": "none"}, "structure": {"cell": {"a": 8.298, "b": 8.346, "c": 6.843, "beta": 124.69}, "sites": [["Na", "4e", 0, 0.135, 0.25], ["Sb", "4e", 0, 0.6016, 0.25], ["S", "8f", 0.22, 0.4132, 0.2409]], "relaxed_in": "r²SCANh", "starting_structure": "a measured one from the Crystallography Open Database", "before_relaxation": {"space_group": "P-1", "cell": {"a": 5.825, "b": 5.828, "c": 6.833, "alpha": 113.46, "beta": 113.48, "gamma": 90.07}, "sites": [["Na", "2i", 0.1338, 0.3684, 0.2495], ["Sb", "2i", 0.3972, 0.1027, 0.75], ["S", "2i", 0.1907, 0.8681, 0.2594], ["S", "2i", 0.3681, 0.6909, 0.7601]]}}, "measured": ["Measured at an unlisted temperature, in space group P-1: a = 5.825 Å, b = 5.828 Å, c = 6.833 Å, α = 113.46°, β = 113.48° and γ = 90.07° (Zhurnal Strukturnoi Khimii 20, 148, 1979; COD 1530128). The relaxed volume is 1.7% larger. The relaxed crystal is more symmetric than the measured one: its cell's shape differs by strains of up to 0.9%, and its atoms are displaced by up to 0.02 Å."], "notes_on_the_results": {"notes": ["Relaxed NaSbS₂: space group C2/c, 8 atoms in the primitive cell, 24.36 Å³ per atom, 3.56 g/cm³", "The crystal began in space group P-1 with 8 atoms in the primitive cell, and ended within 0.03 Å of this higher symmetry.", "Neighbours: Na has 6 S (2 at 2.91, 2 at 2.94 and 2 at 2.98 Å) [NaS₆ octahedron, angles 77 to 102°]. Sb has 4 S (2 at 2.44 and 2 at 2.77 Å, the nearest two 100° apart) [SbS₄, with angles of 86, 91, 100 and 175°]. S has 2 Sb at 2.44 and 2.77 Å and 3 Na (1 at 2.91, 1 at 2.94 and 1 at 2.98 Å). The shortest Sb–Sb distance is 3.82 Å and Na–Sb 3.89 Å.", "Formation energy: −0.812 eV per atom, from bcc Na (space group Im-3m), rhombohedral Sb (space group R-3m) and orthorhombic S₈ (space group Fddd).", "Magnetism: no moments.", "r²SCAN had relaxed the crystal to 24.36 Å³ per atom.", "The first relaxation, in r²SCAN, removed the written distortion, so r²SCANh began without it.", "Band gap (r²SCANh): 1.72 eV, direct, at the zone-boundary point k = (0, 1, 0). On this structure r²SCAN's gap is 1.27 eV, from the zone-boundary point k = (0, 1, 0) to a point near k = (0.95, 0, −0.56), and its least direct gap is 1.28 eV. Here k is in the reciprocal axes of the conventional cell."]}, "run_times": {"this_calculation": ["r²SCAN single point, 2 runs (8 atoms): 5 s (36 k-points) and 23 s (4×4×4 k-mesh, spin-polarised) on 4 vCPUs.", "r²SCAN single point (8 atoms, 288 k-points): 7 s on 16 vCPUs (AMD EPYC).", "r²SCAN relaxation, 2 runs (8 atoms, 9 steps): 11 s (4×4×4 k-mesh) and 2.1 min (240 k-points) on 4 vCPUs (AMD EPYC).", "r²SCANh relaxation (8 atoms, 36 k-points, 5 steps): 30 s on 16 vCPUs (AMD EPYC).", "r²SCAN single point with band energies (8 atoms, 4×4×4 k-mesh, bands at 196 k-points): 28 s on 16 vCPUs (Intel Xeon).", "r²SCAN single point with band energies, 4 runs (8 atoms, 4×4×4 k-mesh): from 7 s (bands at 15 k-points) to 19 s (bands at 38 k-points) on 4 vCPUs, summing to 40 s.", "r²SCANh single point with band energies (8 atoms, 100 k-points, bands at 2 k-points): 22 s on 16 vCPUs (AMD EPYC).", "Together these used 37 vCPU-minutes."]}}